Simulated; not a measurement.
{"formula": "BaSrAs6", "space_group": "Cm", "property": "Seebeck coefficient against doping and temperature", "of": {"carriers": "holes"}, "method": {"name": "Boltzmann equation at a constant relaxation time, on r²SCAN's bands with spin–orbit coupling and without rVV10", "program": "The DFT code and BoltzTraP2 26.3.1", "known_error": "In our tests on six undoped semimetals at 300 K, it had the wrong sign in four, and missed the measured coefficients by 9 to 177 μV/K. In later tests with the DFT code on ScAs and WSi₂, whose bands overlap by over 1 eV, it had the right signs, and missed their small coefficients by up to 7 μV/K. Our only test on a doped crystal whose bands overlap by over 0.1 eV in r²SCAN was Cu₃SbSe₄, which is really a semiconductor, and there it missed measured coefficients by up to 340 μV/K."}, "notes": ["BoltzTraP2 interpolated the bands from 748 k-points that symmetry leaves distinct, and misses further points near the edges by about 1 meV.", "Each mass is that of one parabolic band with as many holes and the same conductivity or Seebeck coefficient. Those are of the holes alone, and count the undoped crystal's own among them.", "While one sign of carrier conducts, the coefficient depends on how the relaxation time changes with energy, and not on its length. The second set of values has scattering in proportion to the density of states, which in doped crystals missed measurements by more, nearly always falling short, and sometimes had the wrong sign. Among undoped semimetals it had the measured sign in CoSi, NbP, NbAs, TaAs and ScAs, but on r²SCAN's bands not in Fe₂VAl.", "Doping only moves the Fermi level in the static crystal's bands, which is crude at 10²¹ per cm³. Phonon drag and polarons are left out, and whether the crystal can be so doped or so heated isn't calculated."], "caution": "Some of these results are doubtful; see the notes after them.", "structure": {"cell": {"a": 9.909, "b": 7.727, "c": 5.959, "beta": 112.95}, "sites": [["Ba", "2a", 0, 0, 0], ["Sr", "2a", 0.3268, 0, 0.6703], ["As", "2a", 0.664, 0, 0.1252], ["As", "2a", 0.6623, 0, 0.5406], ["As", "4b", 0.0244, 0.2366, 0.5279], ["As", "4b", 0.3027, 0.2302, 0.152]], "relaxed_in": "r²SCAN+rVV10", "starting_structure": "a calculated one from the Open Quantum Materials Database"}, "values": {"net_doping_per_cm3": [1e+18, 1e+19, 1e+20, 1e+21], "seebeck_coefficient_microvolt_per_K": {"300 K": [12, 14, 25, 11], "600 K": [3, 6, 27, 22], "900 K": [-11, -8, 14, 32]}, "seebeck_coefficient_with_scattering_by_density_of_states_microvolt_per_K": {"300 K": [13, 15, 29, 1], "600 K": [15, 17, 34, 3], "900 K": [22, 23, 33, 7]}, "seebeck_coefficient_by_axis_microvolt_per_K": {"best conducting": {"300 K": [21, 22, 29, 9], "600 K": [17, 19, 37, 18], "900 K": [4, 6, 27, 27]}, "second": {"300 K": [2, 5, 27, 14], "600 K": [1, 4, 34, 29], "900 K": [2, 5, 33, 43]}, "third": {"300 K": [-17, -16, -16, 18], "600 K": [-74, -74, -73, 32], "900 K": [-121, -122, -126, 37]}}, "conductivity_over_relaxation_time_1e18_per_ohm_m_s": {"300 K": [17, 17, 19, 55], "600 K": [20, 20, 21, 54], "900 K": [25, 25, 25, 52]}, "conductivity_over_relaxation_time_by_axis_1e18_per_ohm_m_s": {"best conducting": {"300 K": [32, 33, 38, 110], "600 K": [38, 39, 42, 110], "900 K": [47, 47, 50, 110]}, "second": {"300 K": [13, 13, 14, 50], "600 K": [15, 15, 16, 49], "900 K": [18, 18, 19, 48]}, "third": {"300 K": [4.9, 4.8, 4.6, 3.0], "600 K": [6.4, 6.3, 5.4, 3.1], "900 K": [8.4, 8.3, 7.0, 3.4]}}, "undoped_seebeck_coefficient_microvolt_per_K": {"300 K": 12, "600 K": 3, "900 K": -11}, "undoped_seebeck_coefficient_with_scattering_by_density_of_states_microvolt_per_K": {"300 K": 12, "600 K": 15, "900 K": 22}, "undoped_seebeck_coefficient_by_axis_microvolt_per_K": {"best conducting": {"300 K": 21, "600 K": 16, "900 K": 4}, "second": {"300 K": 2, "600 K": 1, "900 K": 2}, "third": {"300 K": -17, "600 K": -74, "900 K": -121}}, "undoped_conductivity_over_relaxation_time_1e18_per_ohm_m_s": {"300 K": 17, "600 K": 20, "900 K": 25}, "undoped_conductivity_over_relaxation_time_by_axis_1e18_per_ohm_m_s": {"best conducting": {"300 K": 32, "600 K": 38, "900 K": 47}, "second": {"300 K": 13, "600 K": 15, "900 K": 18}, "third": {"300 K": 4.9, "600 K": 6.4, "900 K": 8.4}}, "undoped_carriers_of_each_sign_per_cm3": {"300 K": 8.3e+19, "600 K": 1.1e+20, "900 K": 1.5e+20}, "fermi_level_below_the_valence_band_top_eV": {"300 K": [0.09, 0.09, 0.13, 0.5], "600 K": [0.09, 0.09, 0.13, 0.49], "900 K": [0.09, 0.1, 0.13, 0.48]}, "conductivity_mass_in_electron_masses": {"300 K": [0.27, 0.27, 0.29, 0.52], "600 K": [0.3, 0.3, 0.31, 0.53], "900 K": [0.34, 0.34, 0.35, 0.54]}, "seebeck_mass_in_electron_masses": {"300 K": [0.72, 0.72, 0.66, 0.35], "600 K": [0.64, 0.64, 0.61, 0.37], "900 K": [0.58, 0.58, 0.56, 0.38]}, "highest_power_factor_over_relaxation_time_1e10_W_per_m_K2_s": {"300 K": 2.2, "600 K": 6.0, "900 K": 8.5}, "doping_at_that_power_factor_per_cm3": {"300 K": 3e+20, "600 K": 4e+20, "900 K": 5e+20}, "seebeck_coefficient_at_that_power_factor_microvolt_per_K": {"300 K": 28, "600 K": 43, "900 K": 47}, "overlap_of_these_bands_eV": 0.21}, "ground_state": {"method": "r²SCAN+rVV10", "program": "dft", "energy_above_hull_meV_per_atom": 8, "magnetic_order": "none"}, "notes_on_the_results": {"notes": ["The undoped crystal's own electrons and holes change the coefficient by 10 μV/K or more up to 10²⁰ per cm³ at 300 K, up to 10²⁰ at 600 K and up to 10²⁰ at 900 K, and the second set's often at heavier doping and lower temperature too. Those values, of which some even have their sign reversed, hang on the overlap, and on giving electrons and holes the same relaxation time. r²SCAN can close a real gap. HSE06 gives these bands a gap of 0.03 eV.", "The bands have an overlap of 0.21 eV, against an overlap of 0.20 eV without spin–orbit coupling. A narrow gap or an overlap can change much with the method, and these results with it.", "Within 0.3 eV of their top, the valence bands have maxima at a point near k = (0.03, 0, −0.4) (2 valleys). Here k is in the reciprocal axes of the conventional cell. Valleys with a barrier of under 15 meV between them count as one.", "If the real crystal has a gap, even HSE06 may leave it too narrow or closed, since the structure was relaxed without one, which can move the bonds that set it.", "The undoped values hang on the overlap, and the coefficient above all on the assumption that electrons and holes have the same relaxation time. At 900 K the two sets disagree even in its sign, so the bands alone don't settle it.", "The values without an axis are for grains of all orientations side by side. In so low a symmetry the axes are the conductivity's principal ones, which are found anew at each doping and temperature. It can conduct under 5% as well along the third as it does at best, so the coefficient there is of little use, and a few carriers of the other sign can set it.", "The highest power factor is sought among the dopings of 10¹⁷ to 10²¹ per cm³ that give the coefficient the carriers' own sign, and leave the Fermi level within 0.5 eV of the overlap. At 300, 600 and 900 K its coefficient is under 100 μV/K in size, so the carriers' own conduction of heat would leave a poor thermoelectric."]}, "run_times": {"this_property": ["r²SCAN single point (8 atoms, 48 k-points): 10 s on 4 vCPUs (AMD EPYC).", "r²SCAN single point (8 atoms, 441 k-points): 16 s on 16 vCPUs (AMD EPYC).", "r²SCAN single point with band energies (8 atoms, 245 k-points, bands at 303 k-points): 28 s on 16 vCPUs (AMD EPYC).", "r²SCAN single point with band energies, 2 runs (8 atoms, 245 k-points): 31 s (bands at 32 k-points) and 31 s (bands at 41 k-points) on 4 vCPUs (AMD EPYC).", "r²SCAN+SOC single point with band energies, 4 runs (8 atoms, 288 k-points): from 54 s (bands at 54 k-points) to 93 s (bands at 257 k-points) on 16 vCPUs (AMD EPYC), summing to 5.4 min.", "BoltzTraP2, band interpolation and Boltzmann transport (8 atoms, 12 bands, 748 irreducible k-points): 29 s on 4 vCPUs (Intel Xeon).", "BoltzTraP2, band interpolation and search for valleys (8 atoms, 12 bands, 748 irreducible k-points): 25 s on 4 vCPUs (Intel Xeon).", "Together these used 1.8 vCPU-hours."]}}